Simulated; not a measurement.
{"formula": "AgMn2InS4", "space_group": "I-42m", "property": "magnetic ordering temperature, exchange couplings and magnons", "method": {"name": "r²SCAN linear response, with a classical Monte Carlo", "program": "The DFT code and UppASD 6.0.2"}, "notes": ["The spins are turned slightly, with all the electrons free to relax, and the energy is mapped on E = −Σ J e·e over pairs of unit vectors, so a positive J favours parallel spins.", "The magnons are from linear spin-wave theory without anisotropy.", "The Curie–Weiss temperature is much rougher than an ordering temperature, and can have the wrong sign where couplings compete.", "A coupling's neighbours are the number of such pairs that an atom of its first site has, on average.", "With the same couplings, quantum spins S would have mean-field and Curie–Weiss temperatures (S + 1)/S times as large as these classical ones.", "The remaining notes are on the crystal's structure and ground state.", "r²SCAN can choose the wrong magnetic order, or give one to a crystal that really has none."], "caution": "The crystal's structure or ground state is in some doubt; see the notes after the results.", "values": {"neel_temperature_K": 233, "mean_field_temperature_K": 363, "curie_weiss_temperature_K": -375, "model_keeps_the_order": true, "magnon_bandwidth_meV": 39, "fastest_magnon_speed_km_per_s": 18, "slowest_magnon_speed_km_per_s": 8.6, "mean_spins_with_what_they_induce_μB": {"Mn": 4.88}, "chief_couplings": [{"pair": "Mn–Mn", "distance_Å": 4.04, "neighbours": 4, "spins": "opposed", "J_meV": -21.8}, {"pair": "Mn–Mn", "distance_Å": 6.91, "neighbours": 8, "spins": "parallel", "J_meV": -0.26}, {"pair": "Mn–Mn", "distance_Å": 8.01, "neighbours": 4, "spins": "opposed", "J_meV": -1.2}, {"pair": "Mn–Mn", "distance_Å": 8.01, "neighbours": 4, "spins": "opposed", "J_meV": -0.8}]}, "structure": {"cell": {"a": 5.713, "c": 11.222}, "sites": [["Ag", "2a", 0, 0, 0], ["Mn", "4d", 0, 0.5, 0.25], ["In", "2b", 0, 0, 0.5], ["S", "8i", 0.2442, 0.2442, 0.367]], "relaxed_in": "r²SCAN", "starting_structure": "a calculated one from the Alexandria database"}, "ground_state": {"method": "r²SCAN", "program": "dft", "energy_above_hull_meV_per_atom": 3, "magnetic_order": "antiferromagnetic"}, "notes_on_the_results": {"notes": ["In this calculation it is an insulator.", "All of one atom's couplings add up to: Mn +93.8 meV. In such a sum each counts as positive where it favours this order. The model fades them out between 7 and 14 Å, and each sum is of the faded ones, though the chief couplings are given whole. In the model, parallel spins lie 95 meV per spin above this order, with the structure held.", "In the model this order is stable against every small turn, so no spiral, canting or other order lies lower.", "The response is on a k-mesh of 125 points, with a smearing of 0.05 eV.", "For Cr, Mn, Fe and Ni, r²SCAN's couplings are usually too strong (judging by Alaei et al., arXiv:2504.15764). Classical spins order too low, which partly hides that in the temperature.", "The remaining notes are on the crystal's structure and ground state.", "Without a U, the gap in r²SCAN of a compound with moments on an open d shell can be several times too narrow."]}, "run_times": {"this_property": ["r²SCAN single point (8 atoms, 75 k-points, spin-polarised, light settings): 9 s on 4 vCPUs (AMD EPYC).", "r²SCAN single point with exchange couplings (8 atoms, 5×5×5 k-mesh, spin-polarised): 4.8 min on 4 vCPUs (Intel Xeon).", "UppASD, classical Heisenberg Monte Carlo temperature scan with the model's ground state and spin waves (2 spins and 136 couplings per cell, supercells of some thousands of spins): 1.9 min on 2 vCPUs (AMD EPYC).", "Together these used 24 vCPU-minutes."]}}